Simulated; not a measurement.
{"formula": "Li2PtF6", "space_group": "P4_2/mnm", "property": "spin–orbit splittings at the band edges", "method": {"name": "r²SCAN with spin–orbit coupling", "program": "dft", "known_error": "In our tests on 11 semiconductors with no atom heavier than tellurium, r²SCAN's split-off energies were typically 5% under the measured ones (in Carrier and Wei, arXiv:cond-mat/0403409), while its gaps are usually too narrow, and its spin splittings have had only one test against measurement (Sakano et al., arXiv:1205.3005)."}, "notes": ["The bands, and so the gap, were made self-consistent with spin–orbit coupling, with no atom moved.", "The crystal has an inversion, which with time reversal keeps every level twofold, so no band's spins are split.", "The remaining notes are on the crystal's structure and ground state.", "In our tests on compounds of Rh, Ir, Pd, Pt or Au with oxygen or a halogen, the gap in r²SCAN was typically 30 to 50% narrower than HSE06's, which may itself be too wide.", "With spin–orbit coupling a gap in r²SCAN is usually too narrow, so it needn't be nearer the real one than the gap without."], "structure": {"cell": {"a": 4.625, "c": 9.115}, "sites": [["Li", "4e", 0, 0, 0.3366], ["Pt", "2a", 0, 0, 0], ["F", "4f", 0.2973, 0.2973, 0], ["F", "8j", 0.3063, 0.3063, 0.3379]], "relaxed_in": "r²SCAN", "starting_structure": "a measured one from the Crystallography Open Database"}, "values": {"r²SCAN_gap_without_the_coupling_eV": 3.09, "r²SCAN_gap_with_the_coupling_eV": 2.93, "valence_top_at": "Γ", "conduction_bottom_at": "M", "valence_spin_splitting_meV": 0, "valence_spin_splitting_coefficient_α_eV_Å": 0, "conduction_spin_splitting_meV": 0, "conduction_spin_splitting_coefficient_α_eV_Å": 0}, "ground_state": {"method": "r²SCAN", "program": "dft", "energy_above_hull_meV_per_atom": 0, "magnetic_order": "none"}, "notes_on_the_results": {"notes": ["Without the coupling, neither edge is a threefold level that lies clear of the other bands, so no split-off energy is given."]}, "run_times": {"this_property": ["r²SCAN+SOC single point with band energies (18 atoms, 75 k-points, with a search for the band edges over many further k-points): 13 s on 16 vCPUs (AMD EPYC)."]}}